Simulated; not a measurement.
{"formula": "Y4PdAl", "space_group": "F-43m", "property": "relaxed structure and formation energy", "method": {"name": "r²SCAN", "program": "dft", "known_error": "On alloys and other crystals with few anions or none in our tests, it missed measured formation enthalpies by 0.05 eV per atom and volumes by 1.5% on average. Its competing phases and elements may have used any of our builds. Put on one zero, their energies agreed within 0.13 meV per atom in nine of ten, but about one magnetic run in fifty ended in another state."}, "notes": ["A learned potential took the relaxation's first steps, and DFT finished it. No distortion of lower symmetry was looked for, except any that an order of spins or orbitals brings, so the crystal may be unstable against one.", "The hull is built from a list of measured and predicted phases of these elements, in the same method. Most of those were relaxed by a learned potential and then loosely by DFT, which in a few left the potential's cell as it was.", "In our tests the cohesive energies of 22 transition metals missed by 0.4 eV per atom on average, and a compound carries its elements' errors in proportion.", "The states at the Fermi level are averaged over about 0.1 eV.", "A label such as Y1 counts that element's sites, in the structure's order.", "The formation energy is relative to hcp Y (ferromagnetic in r²SCAN, unlike the real metal; the moments lower that metal by about 40 meV per Y atom), fcc Pd (ferromagnetic in r²SCAN, unlike the real metal; the moments lower that metal by about 10 meV per Pd atom) and fcc Al.", "Our list of phases has no other structure of this formula, so none was compared."], "values": {"formation_energy_eV_per_atom": -0.495, "energy_above_hull_meV_per_atom": 0, "cohesive_energy_eV_per_atom": 4.52, "band_gap_eV": 0.0, "states_at_fermi_level_per_eV_per_atom": 0.95, "unenhanced_sommerfeld_coefficient_mJ_per_K2_per_mol_of_atoms": 2.23, "density_g_per_cm3": 5.14, "volume_Å3_per_atom": 26.34, "magnetic_order": "none", "dimensions_of_bonding": 3, "is_polar": false, "nearest_neighbours_Å": {"Y–Pd": 2.86, "Al–Al": 3.01, "Y–Al": 3.29}, "neighbours": {"Y1": "3 Pd at 2.87 Å, 3 Al at 3.29 Å and 6 Y (3 at 3.50 and 3 at 3.56 Å)", "Y2": "2 Al at 3.32 Å, 10 Y (2 at 3.50, 4 at 3.57 and 4 at 3.61 Å) and 2 Pd at 3.50 Å", "Y3": "2 Pd at 2.86 Å (154° apart), 2 Al at 3.47 Å and 10 Y (2 at 3.56, 4 at 3.61 and 4 at 3.71 Å)", "Pd": "9 Y (3 at 2.86, 3 at 2.87 and 3 at 3.50 Å)", "Al": "3 Al at 3.01 Å and 9 Y (3 at 3.29, 3 at 3.32 and 3 at 3.47 Å) [icosahedron]"}, "lowest_mixture_of_other_formulas": [{"formula": "Y6Pd2Al", "space_group": "Immm", "share_of_atoms": 0.5, "formation_energy_eV_per_atom": -0.535, "structure_is_from": "Alexandria"}, {"formula": "Y3Al2", "space_group": "I4/mcm", "share_of_atoms": 0.278, "formation_energy_eV_per_atom": -0.4, "structure_is_by_analogy": true}, {"formula": "Y3Pd", "space_group": "Pnma", "share_of_atoms": 0.222, "formation_energy_eV_per_atom": -0.481, "structure_is_from": "the Materials Project"}], "energy_above_that_mixture_meV_per_atom": -9}, "structure": {"cell": {"a": 13.625}, "sites": [["Y", "16e", 0.1054, 0.1054, 0.1054], ["Y", "24f", 0.3149, 0, 0], ["Y", "24g", 0.5576, 0.25, 0.25], ["Pd", "16e", 0.8946, 0.8946, 0.8946], ["Al", "16e", 0.3282, 0.3282, 0.3282]], "relaxed_in": "r²SCAN", "before_relaxation": {"source": "a guess, made by putting other elements into another crystal's structure, and relaxing or resizing it with learned potentials", "space_group": "F-43m", "cell": {"a": 13.621}, "sites": [["Y", "16e", 0.1051, 0.1051, 0.1051], ["Y", "24f", 0.3157, 0, 0], ["Y", "24g", 0.5573, 0.25, 0.25], ["Pd", "16e", 0.8945, 0.8945, 0.8945], ["Al", "16e", 0.328, 0.328, 0.328]]}}, "notes_on_the_results": {"notes": ["The relaxed crystal is itself among the listed phases, one built by analogy with a form of Y₄PdAg.", "Weak moments appear on a coarse mesh of k-points, but not on the finest."]}, "run_times": {"relaxation_and_ground_state": ["The learned potential PET-MAD, first guess at the structure, which DFT may not use (24 atoms): 9 s on 4 vCPUs (AMD EPYC).", "r²SCAN single point, 3 runs (24 atoms): from 21 s (4×4×4 k-mesh, light settings) to 49 s (16 k-points, spin-polarised) on 4 vCPUs (AMD EPYC), summing to 1.8 min.", "r²SCAN single point, 20 runs (spin-polarised): from 14 s (24 atoms, 4×4×4 k-mesh, light settings) to 2.7 min (48 atoms, 32 k-points, light settings) on 16 vCPUs, summing to 19 min.", "r²SCAN relaxation (24 atoms, 4×4×4 k-mesh, spin-polarised, 4 steps): 43 s on 16 vCPUs (AMD EPYC).", "r²SCAN single point with band energies (24 atoms, 4×4×4 k-mesh, bands at 32 k-points): 23 s on 16 vCPUs (AMD EPYC).", "Together these used 5.5 vCPU-hours."]}}